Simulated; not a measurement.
{"formula": "Sr2RuTaO6", "space_group": "Fm-3m", "property": "magnetic ground state among collinear orders", "method": {"name": "r²SCAN", "program": "dft", "known_error": "On oxides and halides that come out as metals without a U in our tests, it told rightly whether a magnet has a net moment or is an antiferromagnet in 25 of 44, and gave moments to 32 of 38 that have no magnetic order. Its competing phases and elements may have used any of our builds. Put on one zero, their energies agreed within 0.13 meV per atom in nine of ten, but about one magnetic run in fifty ended in another state."}, "notes": ["The moments are spins alone, and a site's is that within a sphere whose radius is about 0.4 of its atom's shortest bond. That holds only a third to three quarters of a 4d or 5d ion's spin.", "The values with spin–orbit coupling rest on a further run, with no atom moved and the spins started along c. All the others leave it out.", "Without a U, r²SCAN can turn an insulating oxide or halide with moments into a metal.", "The magnetic orders were compared without spin–orbit coupling, which is strong on Ru, and can change which is lowest.", "r²SCAN can give a metal moments that are too large, or that the real one lacks, and can choose the wrong order."], "caution": "Some of these results are doubtful; see the notes after them.", "structure": {"cell": {"a": 7.965}, "sites": [["Sr", "8c", 0.25, 0.25, 0.25], ["Ru", "4a", 0, 0, 0], ["Ta", "4b", 0.5, 0.5, 0.5], ["O", "24e", 0.2527, 0, 0]], "relaxed_in": "r²SCAN", "starting_structure": "a calculated one from the Alexandria database"}, "values": {"magnetic_order": "ferromagnetic", "kind_of_order_is_decided_in_this_method": true, "net_moment_μB_per_formula_unit": 1.0, "magnetisation_T": 0.092, "site_moments_μB": {"Ru": 0.61, "O": 0.04}, "spin_polarisation_at_fermi_level_percent": -100, "whole_band_gap_of_the_insulating_spin_eV": 2.24, "with_spin_orbit": {"sizes_of_spin_moments_μB": {"Ru": 0.6}, "net_spin_moment_μB_per_formula_unit": 0.99}, "without_it_on_the_same_k_points": {"sizes_of_spin_moments_μB": {"Ru": 0.61}, "net_spin_moment_μB_per_formula_unit": 1.0}, "list_of_orders": [{"order": "parallel spins", "energy_meV_per_magnetic_atom": 0}, {"order": "spins opposed in 1/4 of the Ru–Ru pairs at 5.63 Å", "energy_meV_per_magnetic_atom": 29}, {"order": "spins opposed in half of the Ru–Ru pairs at 5.63 Å", "energy_meV_per_magnetic_atom": 53}, {"order": "spins opposed in 2/3 of the Ru–Ru pairs at 5.63 Å (0.4 μB on Ru)", "energy_meV_per_magnetic_atom": 78}]}, "ground_state": {"method": "r²SCAN", "program": "dft", "energy_above_hull_meV_per_atom": 20}, "notes_on_the_results": {"notes": ["By their coarse meshes of k-points, the list's energies can be several meV off.", "The polarisation is averaged over about 0.1 eV, and is negative since it favours the minority spin.", "This is the lowest state found from 15 collinear starts. The list's distances and energies, per Ru, are from rougher runs with fewer k-points, on the structure relaxed from parallel spins. With the two compared states relaxed and with the full k-points, the best other state of short period (spins opposed in half of the pairs at 5.63 Å) lies 41 meV per Ru higher. An order that turns over less often, as with two layers up and two down, or unevenly, as with one spin in four, lies closer to parallel spins, at +25 meV per Ru with the full k-points, but isn't counted as the best other state. The list leaves out the state without moments, which lies at +105.", "The Ru ions lie on a symmetry axis and, by a rough count from the net moment, may have their d level partly filled. Uniform strains that split it led to no clearly lower state, but no run started from a Jahn–Teller distortion that alternates from ion to ion. So r²SCAN could have missed a gap that needs such a distortion, or an order of the orbitals or charges.", "It is a half-metal, with its gap in the majority spin."]}}